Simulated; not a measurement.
{"formula": "Bi(TeO3)F", "space_group": "P2_1/m", "property": "electric field gradients and quadrupole couplings", "method": {"name": "r²SCAN", "program": "dft", "known_error": "In our tests on 74 crystals, 83 quadrupole couplings of various elements lay typically 10% from the measured ones, and within 25% four times in five, though small ones can be far off."}, "notes": ["The gradients are for atoms at rest. Vzz is the tensor's principal value of largest size. A coupling is the size of eQVzz/h, for the isotope's tabulated quadrupole moment Q (Stone, IAEA, INDC(NDS)-0833, 2021, and for Bi arXiv:2503.19488). A site's number counts its element's sites in the structure's order. The gradients are calculated with harder PAW data than usual, which can change the gradients at elements other than Bi by about a tenth.", "Spin–orbit coupling is left out, which can move the gradients at and beside Bi and Te. In our tests it moved some heavy elements' by next to nothing, and Bi's in Bi₂Se₃ by over half.", "The remaining notes are on the crystal's structure and ground state.", "With spin–orbit coupling a gap in r²SCAN is usually too narrow, so it needn't be nearer the real one than the gap without."], "structure": {"cell": {"a": 4.567, "b": 7.241, "c": 6.779, "beta": 87.87}, "sites": [["Bi", "2e", 0.1035, 0.25, 0.1387], ["Te", "2e", 0.7941, 0.25, 0.6446], ["O", "2e", 0.114, 0.25, 0.4638], ["O", "4f", 0.0766, 0.5668, 0.1848], ["F", "2e", 0.6337, 0.25, 0.1998]], "relaxed_in": "r²SCAN", "starting_structure": "a calculated one, made by putting other elements into a structure from the Materials Project or the Crystallography Open Database and relaxing it with the learned potential PET-OMat"}, "values": {"sites": {"Bi": {"Vzz_1e21_V_per_m2": -32.1, "asymmetry": 0.73, "Vzz_axis": "at 58° to its shortest bond (to F)", "isotope": "209Bi", "quadrupole_coupling_size_MHz": 328, "highest_NQR_line_MHz": 52.2}, "Te": {"Vzz_1e21_V_per_m2": -45.6, "asymmetry": 0.06}, "O1": {"Vzz_1e21_V_per_m2": 10.7, "asymmetry": 0.31, "isotope": "17O", "quadrupole_coupling_size_MHz": 6.64, "highest_NQR_line_MHz": 1.95}, "O2": {"Vzz_1e21_V_per_m2": 10.7, "asymmetry": 0.26, "isotope": "17O", "quadrupole_coupling_size_MHz": 6.65, "highest_NQR_line_MHz": 1.97}, "F": {"Vzz_1e21_V_per_m2": 10.1, "asymmetry": 0.05}}}, "ground_state": {"method": "r²SCAN", "program": "dft", "energy_above_hull_meV_per_atom": 35, "magnetic_order": "none"}, "notes_on_the_results": {"notes": ["By Löwdin's projections, Bi's p orbital along the axis of Vzz holds 0.55 electrons, and the two across it 0.46 each on average. These counts move charge from anions to cations, so they compare only between sites with like neighbours, and to about 0.03 electron. In our tests an imbalance of under 0.2 electron followed the gradient poorly.", "The remaining notes are on the crystal's structure and ground state.", "The crystal lies 35 meV per atom above another structure of this formula, one built by analogy with a form of BiSeO₃F, in space group Pca2_1.", "Without spin–orbit coupling, a wide gap in r²SCAN of an oxide of Bi is typically within about 10% of the measured edge of absorption."]}, "run_times": {"this_property": ["r²SCAN single point with electric field gradients (12 atoms, 200 k-points, 800 eV cutoff): 46 s on 4 vCPUs (AMD EPYC).", "r²SCAN single point (12 atoms, 200 k-points): 25 s on 4 vCPUs (AMD EPYC).", "Together these used 4.7 vCPU-minutes."]}}